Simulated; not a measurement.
{"formula": "MgSiAsP", "space_group": "Cc", "property": "core-level binding energy in X-ray photoemission", "of": {"line": "As 3d5/2"}, "method": {"name": "HSE06 without the valence electrons' spin–orbit coupling, with a core electron taken out of one atom in a supercell of 64 atoms, and the valence electrons relaxed (ΔSCF)", "program": "dft", "known_error": "In our tests without moments, this calculation in HSE06 put 15 measured lines of elements past Ti too low by 0.4 to 2.8 eV, so only differences between one element's crystals should be set against measurements."}, "notes": ["The hole leaves the supercell charged. The DFT code adds 0.23 eV for its periodic images, with the electrons' permittivity of 8.1 to 8.5 that it gives in r²SCAN.", "Counted from the valence band's top, an energy tells as much of that top as of the atom's charge, and a spectrum that is counted from the Fermi level would lie higher.", "The energies are the calculation's own, with no measured line to set their scale. In the supercell, the DFT code's search for a lower state of the electrons was off. Satellites, vibrations and surfaces are left out.", "The remaining notes are on the crystal's structure and ground state.", "The gap in r²SCAN is typically 20 to 30% too narrow, by our tests."], "values": {"binding_energy_from_the_valence_band_top_eV": 39.52, "counted_from": "the valence band's top"}, "structure": {"cell": {"a": 8.232, "b": 8.232, "c": 6.594, "beta": 127.78}, "sites": [["Mg", "4a", 0, 0.1317, 0], ["Si", "4a", 0.0118, 0.3802, 0.4996], ["As", "4a", 0.1519, 0.1429, 0.7494], ["P", "4a", 0.1127, 0.3969, 0.2502]], "relaxed_in": "r²SCAN", "starting_structure": "a calculated one from the Open Quantum Materials Database"}, "ground_state": {"method": "r²SCAN", "program": "dft", "energy_above_hull_meV_per_atom": 2, "magnetic_order": "none"}, "notes_on_the_results": {"notes": ["The same calculation in plain r²SCAN gives 40.63 eV. Part of that difference is the core's own, and alike in all of the element's crystals."]}, "run_times": {"this_property": ["HSE06 single point (8 atoms, 72 k-points): 21 s on 16 vCPUs (AMD EPYC).", "r²SCAN DFPT permittivity and Born charges with their ground state (8 atoms, 5×5×5 k-mesh, further k-points of its own for the field's response): 34 s on 16 vCPUs (AMD EPYC).", "pydefect, image-charge correction: 2 s on 4 vCPUs (AMD EPYC).", "HSE06 ΔSCF core-level binding energy from a ground state and a spin-polarised core-hole run (64 atoms, 9 k-points): 52 min on 32 vCPUs (Intel Xeon).", "r²SCAN single point (8 atoms, 72 k-points): 9 s on 4 vCPUs (AMD EPYC).", "r²SCAN ΔSCF core-level binding energy from a ground state and a spin-polarised core-hole run (64 atoms, 9 k-points): 2.5 min on 16 vCPUs (AMD EPYC).", "Together these used 29 vCPU-hours."]}}